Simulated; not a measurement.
{"material": "amorphous Si₂₄As₇Se₆₉", "family": "selector and phase-change alloys", "design": {"base": "Se", "second": "As", "second_percent": 7, "third": "Si", "third_percent": 24, "fourth": null, "fourth_percent": 0}, "nominal_atomic_percent": {"As": 7.0, "Se": 69.0, "Si": 24.0}, "method": "A learned potential (a NEP) cooled 6 melts of about 100 atoms (starting temperature 1200 K) at 0.7 K/ps, under 0.3 GPa, and another, PET-MAD, annealed them. r²SCAN+rVV10 then relaxed each glass's atoms and volume at 0 K. The melts were cooled under a load, which was chosen to bring six trial glasses near their measured densities. So fast a quench leaves more disorder than a real glass has, and the composition may really crystallise or unmix. VASP then calculated the cells in r²SCAN+rVV10 at one k-point, without spin. A cell counts as relaxed if no force is over 0.15 eV/Å. A learned potential proposes how the ions follow a strain or a field, and directions in which it slides are pinned. That can leave one cell's modulus a fifth too high. The moduli are Voigt's averages, an upper bound. Neighbours are counted within 0.4 Å of the sum of their covalent radii but not across four-membered rings, and their means are over the atoms. The mean bond length averages each kind of bond's median. The formation energy is from the elements' crystals and molecules, whose runs had their own cutoff and k-meshes, with no correction. The electrons' responses are plain r²SCAN's. The spectrum is of independent electrons on a finer mesh, with the empty bands raised by HSE06's shift. Tauc's line is fitted where α is 100,000 to 400,000 per cm. The index is at 1550 nm, from that spectrum alone. The index leaves out the defects' absorption, below the Tauc gap or under 0.25 eV in r²SCAN. A nearly gapless cell's index can be a fifth from the others'.", "check_against_measurements": {"summary": "Against measurements on chalcogenide films and glasses, this method's mean error, and its root-mean-square error in a change, were: density 3% low and 4% (32 cases, and 1 with no value); Young's modulus 14% low and 20% (32 cases); index 7% high and 11% (18 cases); dielectric constant κ 4% high and 24% (8 cases, and 2 with no value); Tauc gap 22% low and 29% (27 cases). Over amorphous materials of all sorts, they were 1% high and 2% for 50 bond lengths, and 1% high and 13% for 53 coordination numbers. Between like materials the Tauc gap did no better than predicting no change. There were too few cases to judge dielectric constant κ. No formation energy or thermal conductivity was compared.", "properties": {"density": {"bar": "met", "least_change_taken_as_resolved": "10%"}, "Young's modulus": {"bar": "missed, with an error in a change of 20%, against a bar of 13% and 44% for predicting no change", "least_change_taken_as_resolved": "22%"}, "refractive index": {"bar": "missed, with an error in a change of 11%, against a bar of 3.5% and 22% for predicting no change", "least_change_taken_as_resolved": "13%"}, "mean bond length": {"bar": "missed, with an error in a change of 2.7% among films, against a bar of 2% and 22% for predicting no change", "least_change_taken_as_resolved": "4%"}, "mean coordination number": {"bar": "missed, with an error in a change of 13% (15% among films), against a bar of 10% and 69% for predicting no change", "least_change_taken_as_resolved": "17%"}}, "failed": {"Tauc gap, between like materials": "an error in a change of 29%, against a bar of 9% and 24% for predicting no change"}}, "remarks": ["Tauc's line is fitted to the cells' mean r²SCAN spectrum of independent electrons, raised by that much, where α is 100,000 to 400,000 cm⁻¹."], "density_g_per_cm3": {"mean": 3.559, "standard_error": 0.037, "cells": 6}, "youngs_modulus_gpa": {"mean": 11.343, "standard_error": 0.916, "cells": 6}, "refractive_index": {"mean": 2.214, "standard_error": 0.03, "cells": 4}, "static_dielectric_constant": {"mean": 6.409, "standard_error": 0.308, "cells": 4}, "tauc_gap_ev": {"mean": 2.303, "standard_error": 0.049, "cells": 4}, "mean_coordination": {"mean": 2.553, "standard_error": 0.003, "cells": 6}, "mean_bond_length_angstrom": {"mean": 2.318, "standard_error": 0.001, "cells": 6}, "formation_energy_ev_per_atom": {"mean": -0.299, "standard_error": 0.004, "cells": 6}, "reuss_lower_bound_on_youngs_modulus_gpa": 9.271, "neighbours": {"As": {"Se": {"number": 3.071, "median_distance_angstrom": 2.43}}, "Se": {"As": {"number": 0.312, "median_distance_angstrom": 2.43}, "Se": {"number": 0.3, "median_distance_angstrom": 2.36}, "Si": {"number": 1.386, "median_distance_angstrom": 2.288}}, "Si": {"Se": {"number": 3.986, "median_distance_angstrom": 2.288}}}, "spectrum": {"note": "Near and below the gap it includes the defect states that so fast a quench leaves.", "photon_energy_ev": [1.3, 1.8, 2.3, 2.8, 3.3, 3.8, 4.3, 4.8, 5.3], "epsilon_2": [0.067, 0.072, 0.21, 0.842, 2.036, 3.535, 4.66, 5.056, 5.346]}, "notes_on_the_results": {"remarks": ["HSE06's highest filled and lowest empty levels at Γ, which may be a defect's, lie 2.49, 2.23, 2.34, 1.18 eV apart in the cells. It puts the six levels on each side of the gap 0.65 eV further apart, on average, than r²SCAN does.", "The cells' own indices are 2.152, 2.174, 2.271, 2.257, and those cells' mean density is 3.570 g/cm³."]}, "run_times": ["melt and quench on a learned NEP in LAMMPS, and an anneal on PET-MAD-S 1.6, 6 runs (98 to 102 atoms): 774 to 1,223 s each on 4 vCPUs (AMD EPYC, Intel Xeon).", "r²SCAN+rVV10 relaxation in VASP, 6 runs (98 to 102 atoms): 312 to 1,192 s each on 16 vCPUs (AMD EPYC, Intel Xeon).", "r²SCAN response to a field in VASP, 4 runs (98 to 102 atoms): 1,362 to 2,234 s each on 16 vCPUs (AMD EPYC, Intel Xeon).", "r²SCAN+rVV10 force constants in VASP, 4 runs (98 to 102 atoms): 637 to 851 s each on 16 vCPUs (AMD EPYC, Intel Xeon).", "r²SCAN+rVV10 elastic constants in VASP, 6 runs (98 to 102 atoms): 745 to 1,781 s each on 16 vCPUs (AMD EPYC).", "HSE06 levels in VASP, 4 runs (98 to 102 atoms): 131 to 209 s each on 16 vCPUs (AMD EPYC, Intel Xeon).", "r²SCAN optical spectrum in VASP, 4 runs (98 to 102 atoms): 433 to 992 s each on 16 vCPUs (AMD EPYC, Intel Xeon)."]}